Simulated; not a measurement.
{"formula": "CeGdCu2O2Se2", "space_group": "P4mm", "property": "magnetic ground state among collinear orders", "method": {"name": "r²SCAN", "program": "our DFT code", "known_error": "On compounds of Ce, Yb and the actinides in our tests, it told rightly whether a magnet has a net moment or is an antiferromagnet in 29 of 41, and gave moments to 30 of 43 that have no magnetic order."}, "notes": ["The moments are spins alone, and a site's is that within a sphere whose radius is about 0.4 of its atom's shortest bond.", "r²SCAN leaves the 4f electron of trivalent Ce at the Fermi level, which can make an insulator a metal. A partly filled 4f shell has several states in r²SCAN, and a calculation can end in one that is up to 0.1 eV per atom above the lowest. r²SCAN binds monovalent Cu in oxides too weakly against divalent Cu and the metal, by about 0.1 eV for each Cu atom in our test against measurement. So it makes Cu₂O unstable against CuO and Cu, though the real one is stable.", "Beside the open 4f shell of trivalent Ce, Eu or Yb, the gap in r²SCAN usually opens at the 4f levels, and was 4 to 8 times too narrow in our tests on five oxides.", "The moment on Ce is the spin alone, without the orbital moment, which opposes the spin and is usually larger."], "caution": "Some of these results are doubtful; see the notes after them.", "structure": {"cell": {"a": 3.962, "c": 8.763}, "sites": [["Ce", "1a", 0, 0, 0], ["Gd", "1b", 0.5, 0.5, 0.2715], ["Cu", "2c", 0.5, 0, 0.6347], ["O", "2c", 0.5, 0, 0.1427], ["Se", "1a", 0, 0, 0.4609], ["Se", "1b", 0.5, 0.5, 0.8093]], "relaxed_in": "r²SCAN", "starting_structure": "a calculated one from the Open Quantum Materials Database"}, "values": {"magnetic_order": "ferrimagnetic", "kind_of_order_is_decided_in_this_method": false, "net_moment_μB_per_formula_unit": 6.0, "magnetisation_T": 0.51, "site_moments_μB": {"Ce": -0.92, "Gd": 6.84}, "list_of_orders_from_another_structure_or_filling": [{"order": "spins opposed in half of the Ce–Gd pairs at 3.67 Å, half of the Ce–Ce pairs at 3.96 Å and half of the Ce–Gd pairs at 6.98 Å", "energy_meV_per_magnetic_atom": -46}, {"order": "spins opposed in none of the Ce–Gd pairs at 3.67 Å, none of the Ce–Ce pairs at 3.96 Å and all of the Ce–Gd pairs at 6.98 Å", "energy_meV_per_magnetic_atom": -0.2}, {"order": "the ground state's order (spins opposed in all of the Ce–Gd pairs at 3.67 Å, none of the Ce–Ce pairs at 3.96 Å and all of the Ce–Gd pairs at 6.98 Å)", "energy_meV_per_magnetic_atom": -0.1}, {"order": "parallel spins", "energy_meV_per_magnetic_atom": 0}]}, "ground_state": {"method": "r²SCAN", "program": "our DFT code", "energy_above_hull_meV_per_atom": 27}, "repeats": [{"of": "relaxation and ground state", "report": ["VASP relaxed CeGdCu₂O₂Se₂ again in r²SCAN, from our DFT code's structure but with its own starting spins, with VASP's own PAW files and energies of the elements. Our DFT code's values are in brackets.", "It has space group P4mm, with a = 3.955 Å (3.962 Å), c = 8.776 Å (8.763 Å), and no atom shifted by more than 0.008 Å within the cell.", "Formation energy: −2.147 eV per atom (−2.152).", "Volume: 17.16 Å³ per atom (17.19).", "Net moment: 6.00 μB per formula unit (6.00).", "Largest site moment: 6.85 μB (6.84).", "Magnetism: undecided, since the lowest states are too close to rank with confidence. One has opposed spins and no net moment, and the results here are for another, which is ferrimagnetic, with a net moment of 6.00 μB per formula unit (μ₀M = 0.509 T). Spins are opposed in all of the Ce–Gd pairs at 3.68 Å and in none of the Ce–Ce pairs at 3.95 Å. The moments within atomic spheres, whose radii are about 0.4 of each atom's shortest bond and so grow with it, are Ce −0.89, Gd 6.85 μB.", "This is the lowest state found from six collinear starts. On the structure relaxed from parallel spins, rougher runs with fewer k-points give the states these energies in meV per Ce or Gd atom, by the share of pairs that are opposed: none of Ce–Gd at 3.67 Å, none of Ce–Ce at 3.96 Å and all of Ce–Gd at 6.97 Å, −1.3; this order (all of Ce–Gd at 3.67 Å, none of Ce–Ce at 3.96 Å and all of Ce–Gd at 6.97 Å), −0.6; all of Ce–Gd at 3.67 Å, none of Ce–Ce at 3.96 Å and none of Ce–Gd at 6.97 Å, 0.0; parallel, 0. With each relaxed and with the full k-points, the lowest of them no longer lies lower. The list leaves out further states, from 0.0 up.", "VASP gave no result for the bands, so that hasn't been repeated."], "run_times": {"this_calculation": ["VASP, r²SCAN single point, 5 runs (spin-polarised, light settings): from 22 min (8 atoms, 256 k-points) to 1.9 h (16 atoms, 128 k-points) on 4 vCPUs (AMD EPYC), summing to 5.6 h.", "VASP, r²SCAN single point, 5 runs (spin-polarised): from 19 min (8 atoms, 392 k-points) to 94 min (16 atoms, 128 k-points, light settings) on 16 vCPUs (AMD EPYC), summing to 4.0 h.", "The learned potential PET-OMat, finite-difference Hessian to precondition DFT's relaxation, 5 runs: from 6 s (8 atoms) to 13 s (16 atoms) on 4 vCPUs, summing to 48 s.", "VASP, r²SCAN relaxation, 5 runs (spin-polarised): from 12 min (8 atoms, 64 k-points, 4 steps) to 80 min (16 atoms, 196 k-points, 4 steps) on 16 vCPUs, summing to 3.3 h.", "VASP, r²SCAN single point with band energies, 3 runs (8 atoms, 392 k-points, spin-polarised): from 19 min (bands at 433 k-points) to 53 min (bands at 131 k-points) on 16 vCPUs, summing to 91 min.", "Together these used 163 vCPU-hours."]}}], "notes_on_the_results": {"notes": ["By their coarse meshes of k-points, the list's energies can be several meV off.", "The magnetic order is undecided, since the lowest states are too close to rank with confidence. One of them has a net moment of 1.0 μB per formula unit, and the values are for another. Spins are opposed in all of the Ce–Gd pairs at 3.68 Å and in none of the Ce–Ce pairs at 3.96 Å.", "This is the lowest state found from six collinear starts. The list's distances and energies, per Ce or Gd atom, are from rougher runs with fewer k-points, on the structure to which parallel spins first relaxed. With the two compared states relaxed and with the full k-points, this state lies 0.9 meV per Ce or Gd atom below parallel spins. The order that is lowest in the list has no final run to set against this one, so the pattern of the opposed spins is in doubt. The list leaves out further states, from +0.3 up. In the list, the states at −0.2, −0.1 and 0 are metals.", "Parallel spins gain 49 meV per Ce or Gd atom by a distortion that changes the crystal's symmetry, to which an opposed order led, and the comparison allows for that. Much of that gain may come from another filling of the f orbitals, and not from the atoms' moves.", "A distortion to a lower symmetry shifts atoms by up to 0.02 Å, which is averaged out in the structure that is given. Before that averaging, Ce has 4 O (1 at 2.32, 2 at 2.35 and 1 at 2.36 Å).", "The list is from before parallel spins gained 49 meV per Ce or Gd atom, so its differences hold much of that gain, and aren't couplings of the spins."]}}